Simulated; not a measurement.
{"formula": "RbSrCuF6", "space_group": "Imma", "property": "magnetic ordering temperature, exchange couplings and magnons", "method": {"name": "r²SCAN fit to collinear orders' energies, with a classical Monte Carlo", "program": "The DFT code and UppASD 6.0.2", "known_error": "Our tests had too few crystals with such spins to give its error."}, "notes": ["The couplings are from the energies of collinear orders, with the relaxed crystal held. 13 runs were made, in cells of up to 36 atoms. The k-meshes have 18 to 45 points.", "The Curie–Weiss temperature is much rougher than an ordering temperature, and can have the wrong sign where couplings compete.", "With the same couplings, quantum spins S would have mean-field and Curie–Weiss temperatures (S + 1)/S times as large as these classical ones.", "The remaining notes are on the crystal's structure and ground state.", "r²SCAN can choose the wrong magnetic order, or give one to a crystal that really has none."], "caution": "Some of these results are doubtful; see the notes after them.", "structure": {"cell": {"a": 7.329, "b": 7.98, "c": 9.96}, "sites": [["Rb", "4e", 0, 0.25, 0.5942], ["Sr", "4a", 0, 0, 0], ["Cu", "4c", 0.25, 0.25, 0.25], ["F", "4e", 0, 0.25, 0.1921], ["F", "4e", 0, 0.25, 0.8747], ["F", "16j", 0.2135, 0.0843, 0.3802]], "relaxed_in": "r²SCAN", "starting_structure": "a calculated one from the Alexandria database"}, "values": {"neel_temperature_K": null}, "ground_state": {"method": "r²SCAN", "program": "dft", "energy_above_hull_meV_per_atom": 21, "magnetic_order": "antiferromagnetic"}, "notes_on_the_results": {"notes": ["This fit gave KCuF₃ five times its measured temperature, so with spins on Cu none of the figures below is given as a value.", "They are fitted to E = −Σ J e·e over pairs of unit vectors, so a positive J favours parallel spins. There are 5 couplings, out to 7.4 Å, which take in those of longer bonds. The fit misses the energies by 0.02 meV per spin, where those energies span 89 meV per spin. The spins are Cu 2.0 μB, by the orders' net moments.", "The chief couplings in meV, each with the first atom's number of such neighbours and how their spins lie: Cu–Cu −40.5 (2 at 3.66 Å, opposed), −1.9 (4 at 6.38 Å, opposed), −1.1 (2 at 7.33 Å, parallel), −0.04 (4 at 7.36 Å, parallel), −0.03 (4 at 7.36 Å, parallel).", "All of one atom's couplings add up to: Cu +86.3 meV. In such a sum each counts as positive where it favours this order. In the model, parallel spins lie 89 meV per spin above this order, with the structure held.", "In the model this order is stable against every small turn, so no spiral, canting or other order lies lower.", "In a classical Monte Carlo (UppASD) it orders at 123 K, against 334 K in mean field. The Curie–Weiss temperature is −353 K for these classical spins.", "Magnons, by UppASD's linear spin-wave theory without anisotropy: their band is 84 meV wide, and long waves travel at 44 km/s in the fastest direction and 16 in the slowest.", "The remaining notes are on the crystal's structure and ground state.", "Without a U, the gap in r²SCAN of a compound with moments on an open d shell can be several times too narrow."]}, "run_times": {"this_property": ["r²SCAN single point, 2 runs (18 atoms, 45 k-points, spin-polarised): 22 to 28 s each on 4 vCPUs (Intel Xeon).", "r²SCAN single point, 11 runs (36 atoms, spin-polarised): from 12 s (18 k-points) to 44 s (24 k-points) on 16 vCPUs (Intel Xeon), summing to 4.5 min.", "UppASD, classical Heisenberg Monte Carlo temperature scan with the model's ground state and spin waves (2 spins and 16 couplings per cell, supercells of some thousands of spins): 17 s on 16 vCPUs (AMD EPYC).", "Together these used 81 vCPU-minutes."]}}